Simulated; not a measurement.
{"formula": "VO2F", "space_group": "P1", "property": "band gap", "method": {"name": "HSE06, without phonons or spin–orbit coupling, but for the values that name the coupling", "program": "dft", "known_error": "In our tests on 25 oxides of early transition metals to which it gave 2 to 4 eV, HSE06 missed the measured gap, mostly an edge of absorption, by 0.4 eV on average, and was usually too wide."}, "notes": ["Coordinates of k are in the reciprocal axes of the conventional cell."], "structure": {"cell": {"a": 5.075, "b": 5.216, "c": 8.946, "alpha": 76.08, "beta": 75.23, "gamma": 61.53}, "sites": [["V", "1a", 0, 0, 0], ["V", "1a", 0.2032, 0.2533, 0.2524], ["V", "1a", 0.441, 0.5074, 0.5027], ["V", "1a", 0.7301, 0.7654, 0.7477], ["O", "1a", 0.037, 0.5501, 0.142], ["O", "1a", 0.1084, 0.6409, 0.6274], ["O", "1a", 0.1709, 0.9914, 0.1411], ["O", "1a", 0.3134, 0.3675, 0.3797], ["O", "1a", 0.4463, 0.7944, 0.3895], ["O", "1a", 0.5438, 0.0615, 0.6386], ["O", "1a", 0.8035, 0.8802, 0.8825], ["O", "1a", 0.9494, 0.3053, 0.8922], ["F", "1a", 0.3639, 0.7399, 0.884], ["F", "1a", 0.6067, 0.1311, 0.1283], ["F", "1a", 0.6842, 0.4855, 0.6411], ["F", "1a", 0.8699, 0.2348, 0.3912]], "relaxed_in": "r²SCAN", "starting_structure": "a calculated one from the Materials Project"}, "values": {"band_gap_eV": 3.01, "gap_type": "indirect, but nearly direct", "valence_top_at": "Γ", "conduction_bottom_at": "zone-boundary point k = (0, 0.5, 0.5)", "least_direct_gap_eV": 3.03, "least_direct_gap_at": "Γ", "band_gap_with_spin_orbit_eV": 3.01}, "ground_state": {"method": "r²SCAN", "program": "dft", "energy_above_hull_meV_per_atom": 28, "band_gap_eV": 1.86, "magnetic_order": "none"}, "notes_on_the_results": {"notes": ["Spin–orbit coupling doesn't change the gap in r²SCAN on this structure, and so is taken not to change HSE06's.", "The remaining notes are on the crystal's structure and ground state.", "Another structure of this formula, one from the Materials Project in space group Cc, lies 24 meV per atom below the crystal."]}, "run_times": {"this_property": ["HSE06 single point with band energies (16 atoms, 60 k-points, bands at 6 k-points): 33 s on 16 vCPUs (AMD EPYC).", "r²SCAN+SOC single point with band energies (16 atoms, 60 k-points, with a search for the band edges over many further k-points): 54 s on 16 vCPUs (AMD EPYC).", "Together these used 23 vCPU-minutes.", "Of these, the runs added for a study of the band edges with spin–orbit coupling (methods run: r²SCAN+SOC) used 14 vCPU-minutes.", "A calculation may also rest on runs that weren't added for it."]}}